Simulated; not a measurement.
{"formula": "Mn2PdS4", "space_group": "Fd-3m", "property": "band gap", "method": {"name": "HSE06, without phonons or spin–orbit coupling", "program": "dft", "known_error": "In our tests HSE06 and r²SCAN disagreed on which magnets are half-metals, as on Co₂MnSi and Co₂FeSi, and we have no test of one spin's gap against measurement."}, "notes": ["HSE06 exaggerates a metal's splitting of the spins, and can make a half-metal of one that really has no such gap, or no moments.", "The calculation keeps the crystal's symmetry, so it could miss a gap that needs orbitals or charges to order, or atoms to pair.", "Spin–orbit coupling, which is left out, can open a gap in a partly filled 4d or 5d shell.", "The remaining notes are on the crystal's structure and ground state.", "Without a U, r²SCAN can turn an insulating sulfide or selenide with moments into a metal, as r²SCAN did GaV₄S₈ in our tests, though most such metals had no gap in HSE06 either.", "r²SCAN can give a metal moments that are too large, or that the real one lacks, and can choose the wrong order."], "structure": {"origin_choice": 2, "cell": {"a": 9.98}, "sites": [["Mn", "16c", 0, 0, 0], ["Pd", "8b", 0.375, 0.375, 0.375], ["S", "32e", 0.2397, 0.2397, 0.2397]], "relaxed_in": "r²SCAN", "starting_structure": "a calculated one, made by putting other elements into a structure from the Materials Project or the Crystallography Open Database and relaxing it with the learned potential PET-OMat"}, "values": {"band_gap_eV": 0.0, "gap_of_one_spin_eV": 1.38}, "ground_state": {"method": "r²SCAN", "program": "dft", "energy_above_hull_meV_per_atom": 48, "band_gap_eV": 0.0, "magnetic_order": "ferrimagnetic"}, "notes_on_the_results": {"notes": ["It is a half-metal in HSE06: the minority spin has a gap of 1.38 eV, with the Fermi level about 0.2 eV above the gap's lower edge.", "In r²SCAN it isn't a half-metal."]}, "run_times": {"this_property": ["HSE06 single point with band energies, 2 runs (14 atoms, 4×4×4 k-mesh, bands at 3 k-points, spin-polarised): 46 to 56 s each on 16 vCPUs (AMD EPYC).", "PBEsol+U single point, 7 runs (14 atoms, 2×2×2 k-mesh, spin-polarised): 4 to 9 s each on 4 vCPUs (AMD EPYC), summing to 53 s.", "PBEsol+U search for the lowest filling of the orbitals (14 atoms, 2×2×2 k-mesh, spin-polarised, light settings): 6 s on 4 vCPUs (AMD EPYC).", "Together these used 31 vCPU-minutes."]}}